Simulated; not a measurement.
{"formula": "V2Ni9Si", "space_group": "P4/mmm", "property": "magnetic ground state among collinear orders", "method": {"name": "r²SCAN", "program": "dft", "known_error": "On metals of V to Ni other than oxides and halides in our tests, it told rightly whether a magnet has a net moment or is an antiferromagnet in 82 of 96, made strong magnets' net moments 14% too large on average, and gave moments to 13 of 22 that have no magnetic order. Its competing phases and elements may have used any of our builds. Put on one zero, their energies agreed within 0.13 meV per atom in nine of ten, but about one magnetic run in fifty ended in another state."}, "notes": ["The moments are spins alone, and a site's is that within a sphere whose radius is about 0.4 of its atom's shortest bond.", "Plain r²SCAN's moments in the antiferromagnetic metals that we tested were about right where the measured ones are large, but 1 to 2 μB too high where those are about 2 μB or less. Plain r²SCAN also gives moments, small or large, to many metals that have no magnetic order."], "caution": "Some of these results are doubtful; see the notes after them.", "values": {"magnetic_order": "antiferromagnetic", "kind_of_order_is_decided_in_this_method": true, "net_moment_μB_per_formula_unit": 0.0, "site_moments_μB": {"V": [0.77, -0.77]}, "list_of_orders": [{"order": "the ground state's order (spins opposed in all of the V–V pairs at 3.50 Å, all at 3.57 Å and none at 6.94 Å)", "energy_meV_per_magnetic_atom": -4.2}, {"order": "parallel spins", "energy_meV_per_magnetic_atom": 0}, {"order": "spins opposed in all of the V–V pairs at 3.50 Å, all at 3.57 Å and all at 6.94 Å", "energy_meV_per_magnetic_atom": 1.3}, {"order": "spins opposed in none of the V–V pairs at 3.50 Å, none at 3.57 Å and all at 6.94 Å", "energy_meV_per_magnetic_atom": 7.0}]}, "structure": {"cell": {"a": 3.504, "c": 10.51}, "sites": [["V", "2g", 0, 0, 0.33], ["Ni", "1c", 0.5, 0.5, 0], ["Ni", "2e", 0, 0.5, 0.5], ["Ni", "2h", 0.5, 0.5, 0.3319], ["Ni", "4i", 0, 0.5, 0.1642], ["Si", "1a", 0, 0, 0]], "relaxed_in": "r²SCAN", "starting_structure": "a calculated one from the Alexandria database"}, "ground_state": {"method": "r²SCAN", "program": "dft", "energy_above_hull_meV_per_atom": 35}, "notes_on_the_results": {"notes": ["By their coarse meshes of k-points, the list's energies can be several meV off.", "Spins are opposed in all of the V–V pairs at 3.50 Å and in all at 3.57 Å.", "This is the lowest state found from 14 collinear starts. The list's distances and energies, per V, are from rougher runs with fewer k-points, on the structure relaxed from parallel spins. With the full k-points, and relaxed only where that promised a gain, this state lies 4.4 meV per V below parallel spins. Relaxing this order promised next to no gain, so its structure is the one to which the parallel start relaxed. The list leaves out further states, from +10.6 up."]}}